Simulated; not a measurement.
{"formula": "YMg14Ga", "space_group": "Amm2", "property": "relaxed structure and formation energy", "method": {"name": "r²SCAN", "program": "dft", "known_error": "On alloys and other crystals with few anions or none in our tests, it missed measured formation enthalpies by 0.05 eV per atom and volumes by 1.5% on average. Its competing phases and elements may have used any of our builds. Put on one zero, their energies agreed within 0.13 meV per atom in nine of ten, but about one magnetic run in fifty ended in another state."}, "notes": ["A learned potential took the relaxation's first steps, and DFT finished it. No distortion of lower symmetry was looked for, except any that an order of spins or orbitals brings, so the crystal may be unstable against one.", "The hull is built from a list of measured and predicted phases of these elements, in the same method. Most of those were relaxed by a learned potential and then loosely by DFT, which in a few left the potential's cell as it was.", "In our tests the cohesive energies of 22 transition metals missed by 0.4 eV per atom on average, and a compound carries its elements' errors in proportion.", "The states at the Fermi level are averaged over about 0.1 eV.", "A label such as Mg1 counts that element's sites, in the structure's order.", "The formation energy is relative to hcp Y (ferromagnetic in r²SCAN, unlike the real metal; the moments lower that metal by about 40 meV per Y atom), hcp Mg and α-Ga.", "The relaxed crystal is itself among the listed phases, one from the Materials Project."], "caution": "Some of these results are doubtful; see the notes after them.", "values": {"formation_energy_eV_per_atom": -0.039, "energy_above_hull_meV_per_atom": 70, "cohesive_energy_eV_per_atom": 1.97, "band_gap_eV": 0.0, "states_at_fermi_level_per_eV_per_atom": 0.4, "unenhanced_sommerfeld_coefficient_mJ_per_K2_per_mol_of_atoms": 0.93, "density_g_per_cm3": 2.28, "volume_Å3_per_atom": 22.71, "magnetic_order": "none", "dimensions_of_bonding": 3, "is_polar": true, "nearest_neighbours_Å": {"Mg–Ga": 3.0, "Mg–Mg": 3.04, "Y–Ga": 3.13}, "neighbours": {"Y": "2 Ga at 3.13 Å and 10 Mg at 3.18 to 3.25 Å [anticuboctahedron]", "Mg1": "12 Mg at 3.11 to 3.25 Å [anticuboctahedron]", "Mg2 and Mg6": "12 Mg at 3.05 to 3.32 Å [anticuboctahedron]", "Mg3": "1 Ga at 3.04 Å and 11 Mg at 3.11 to 3.32 Å [anticuboctahedron]", "Mg4": "11 Mg at 3.10 to 3.27 Å and 1 Y at 3.18 Å [anticuboctahedron]", "Mg5": "2 Ga at 3.00 and 3.47 Å, 8 Mg at 3.04 to 3.24 Å and 2 Y at 3.23 and 3.25 Å [anticuboctahedron]", "Mg7": "10 Mg at 3.10 to 3.30 Å, 1 Ga at 3.15 Å and 1 Y at 3.22 Å [anticuboctahedron]", "Ga": "10 Mg at 3.00 to 3.47 Å and 2 Y at 3.13 Å [anticuboctahedron]"}, "lowest_mixture_of_other_formulas": [{"formula": "Mg", "share_of_atoms": 0.812}, {"formula": "YMgGa", "space_group": "P-62m", "share_of_atoms": 0.188, "formation_energy_eV_per_atom": -0.58, "structure_is_from": "the Materials Project"}], "energy_above_that_mixture_meV_per_atom": 70}, "structure": {"cell": {"a": 10.262, "b": 6.238, "c": 11.351}, "sites": [["Y", "2a", 0, 0, 0], ["Mg", "2b", 0.5, 0, 0.0105], ["Mg", "2b", 0.5, 0, 0.5085], ["Mg", "4c", 0.2321, 0, 0.3552], ["Mg", "4c", 0.2581, 0, 0.8452], ["Mg", "4d", 0, 0.2438, 0.7495], ["Mg", "4e", 0.5, 0.2448, 0.2609], ["Mg", "8f", 0.2525, 0.2494, 0.099], ["Ga", "2a", 0, 0, 0.5212]], "relaxed_in": "r²SCAN", "before_relaxation": {"source": "a calculated one from the Alexandria database", "space_group": "Amm2", "cell": {"a": 10.356, "b": 6.29, "c": 11.292}, "sites": [["Y", "2a", 0, 0, 0], ["Mg", "2b", 0.5, 0, 0.0083], ["Mg", "2b", 0.5, 0, 0.5059], ["Mg", "4c", 0.2334, 0, 0.3493], ["Mg", "4c", 0.2551, 0, 0.8417], ["Mg", "4d", 0, 0.2436, 0.7492], ["Mg", "4e", 0.5, 0.2462, 0.2582], ["Mg", "8f", 0.2513, 0.2498, 0.0935], ["Ga", "2a", 0, 0, 0.5157]]}}, "notes_on_the_results": {"notes": ["Learned potentials relaxed some other structures of this formula and put them higher, and DFT didn't calculate them, so one may still be lower. The nearest is in space group P-6m2, and is estimated to lie about 25 meV per atom higher.", "No moments survive from a start with parallel spins."]}, "run_times": {"relaxation_and_ground_state": ["The learned potential PET-MAD, first guess at the structure, which DFT may not use (16 atoms): 10 s on 4 vCPUs (AMD EPYC).", "r²SCAN single point, 2 runs (16 atoms): 28 s (108 k-points, light settings) and 2.2 min (32 k-points, spin-polarised) on 4 vCPUs (Intel Xeon).", "r²SCAN single point, 2 runs (16 atoms): 13 s (108 k-points, spin-polarised, light settings) and 66 s (648 k-points) on 16 vCPUs (Intel Xeon).", "r²SCAN relaxation, 2 runs (16 atoms, 5 steps): 14 s (108 k-points) and 35 s (648 k-points) on 16 vCPUs (Intel Xeon).", "r²SCAN single point with band energies (16 atoms, 120 k-points, bands at 134 k-points): 38 s on 16 vCPUs (Intel Xeon).", "Together these used 56 vCPU-minutes."]}}